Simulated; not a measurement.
{"formula": "BN", "space_group": "P6_3mc", "property": "point defect", "of": {"defect": "S on N's site"}, "method": {"name": "r²SCAN supercell at one k-point, searched from several starting structures in PBEsol, corrected for its size, and set against HSE06's band edges", "program": "VASP 6.6.1, with our DFT code for the band edges and the permittivity, and pydefect 0.10.1 for the correction"}, "notes": ["Charges from +1 to −3 were calculated, in a supercell of 128 atoms whose images lie 9.8 Å apart. There, at one mean-value k-point, away from Γ, VASP relaxed 20 defect structures with PBEsol, and then, with r²SCAN, the best at each charge that the defect held. A relaxation stops, often at its first step in the second functional, once it is predicted to gain under 4 meV more in the first or 8 meV in the second, and that gain is counted. One that runs out of steps may have up to 50 meV left. The size correction (after Kumagai and Oba) uses a static permittivity of 6.7 to 7.2 by axis.", "The remaining notes are on the crystal's structure and ground state.", "The gap in r²SCAN is typically 20 to 30% too narrow, by our tests."], "caution": "Some of these results are doubtful; see the notes after them.", "structure": {"cell": {"a": 2.544, "c": 4.208}, "sites": [["B", "2b", "1/3", "2/3", 0], ["N", "2b", "1/3", "2/3", 0.3746]], "relaxed_in": "r²SCAN", "starting_structure": "a calculated one from the Materials Project"}, "values": {"host_band_gap_eV": 6.53, "stable_charges": null, "transition_levels": [{"charges": "+1/0", "above_valence_band_eV": null, "below_conduction_band_eV": null}, {"charges": "0/-1", "above_valence_band_eV": null, "below_conduction_band_eV": null}], "formation_energy_with_fermi_level_at_valence_band_top_eV": {"+1": 1.72, "0": null, "-1": 13.33}, "formation_energy_with_fermi_level_in_mid_gap_eV": 4.99, "growth_for_these_energies": {"favours_the_defect": "most", "chemical_potentials_from_elements_at_0_K_eV": {"S": -0.71, "N": -2.36}, "in_equilibrium_with": ["solid BS from our own calculations"]}, "unpaired_electrons": {"+1": 0, "0": 1, "-1": 0}}, "ground_state": {"method": "r²SCAN", "program": "our DFT code", "energy_above_hull_meV_per_atom": 78, "magnetic_order": "none"}, "notes_on_the_results": {"notes": ["Aligned by the mean electrostatic potential, HSE06's valence-band top lies 0.69 eV below r²SCAN's, and its conduction-band bottom 0.12 eV above r²SCAN's, whose gap is 5.72 eV with the supercell's settings. Unless it is said below, a deep level stays put while those edges move, so its depth changes by that edge's shift.", "At a charge of +1, it has 4 B at 1.79 Å, where N had 4 B at 1.56 Å. At a charge of −1, it has 4 B at 1.75 to 2.13 Å, where N had 4 B at 1.56 Å. At a charge of 0 the defect has the localised electron. 23% of its orbital is on one B, with 9% on another B, 9% on one S and 7% on one N nearby. The first B's 3 bonds to N, of 1.53 Å, change by between −0.02 and +0.02 Å, and its bond to S, of 1.78 Å, lengthens by 0.04 Å.", "The following capture's numbers are only for information, and aren't settled, since the energy of one of its two charges isn't. At a charge of 0 the defect can capture a hole from the valence-band top, which frees 5.73 eV. The atoms then move, by 0.7 amu^½ Å in mass-weighted distance, and give 0.73 eV to phonons, so the emission peaks at 5.01 eV. Of that relaxation, 0.17 eV is the correction for the cell's size, mostly for the ions' polarisation beyond it. The motion and its forces are only those within the cell. By the forces that set off that motion, the phonons' mean energy is 129 meV, and so the Huang–Rhys factor is 5.6. That makes the band 0.72 eV wide at half its height in the cold, and 0.72 eV at 300 K. The two states' parabolas cross 8.6 eV up, which is the classical barrier to capture without light. Any error in HSE06's gap passes into these energies.", "At a charge of 0 the electron is loosely trapped. In our tests such ones came out up to 1.1 eV deeper than in HSE06, so that charge's energy and levels aren't settled.", "These numbers aren't settled, and are only for information. The charges that came out stable are +1, 0 and −1. With the Fermi level at the valence-band top, the formation energy came out at 7.46 eV at a charge of 0. A localised carrier's energy is from an orbital of the distorted cell without it, and moves with its band edge from r²SCAN to HSE06. Counted from the valence-band top, the runs put the level (+1/0) at 5.73 eV and the level (0/−1) at 5.87 eV.", "N₂ is taken as no richer than at 1000 K and 1 bar, and all else is at 0 K. The supercell's shape and volume were held, and the strain around this S reaches its images, so the formation energies may be too high or too low.", "Only the nearest neighbours are listed, so longer bonds may be left out. HSE06 often makes so wide a gap too narrow, by a few tenths of an eV or, in the widest, by over 2 eV, so levels may lie further from one edge or both than is given, and one just inside the true gap may be missed. The edges' error also passes into the formation energies of charged states, and of those with a shallow or localised carrier.", "The remaining notes are on the crystal's structure and ground state.", "The crystal lies 78 meV per atom above another structure of this formula, a measured one (COD 9008997) in space group P6_3/mmc, whose strongest bonds, judged by their lengths, form layers."], "on_the_method": {"known_error": "Twenty donors' levels were 0.15 eV from measured ones on average, but the seven deeper than 0.1 eV were 0.4 off and the worst 1.4; formation energies were 0.5 eV off for Schottky and Frenkel pairs, nearly all in halides, and a like calculation of neutral oxygen vacancies was 0.8 eV off."}}, "run_times": {"this_property": ["Our DFT code, r²SCAN single point (4 atoms, 486 k-points): 4 s on 4 vCPUs (AMD EPYC).", "Our DFT code, HSE06 single point with band energies, 2 runs (4 atoms, 320 k-points, bands at 1 k-point): 5 to 6 s each on 16 vCPUs (AMD EPYC).", "Our DFT code, r²SCAN single point with band energies (4 atoms, 1,008 k-points, bands at 4 k-points): 5 s on 4 vCPUs (AMD EPYC).", "Our DFT code, r²SCAN DFPT Γ-point phonons, permittivity and Born charges with their ground state (4 atoms, 486 k-points, further k-points of its own for the field's response): 9 s on 4 vCPUs (AMD EPYC).", "pydefect, finite-size charge corrections, 24 runs: 2 to 3 s each on 4 vCPUs (AMD EPYC), summing to 56 s.", "Its runs, timed or not, include those on the perfect crystal, and any on an element, but not those behind its hull of competing phases."]}}